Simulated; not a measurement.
{"fragment": "MoH2Cp", "formula": "MoC5H7", "abbreviations": {"Cp": "cyclopentadienyl, C5H5"}, "face": "tetragonal MoSi₂(110)", "about": "Part of a network of reactions for the thermal atomic layer deposition of MoSi2 on itself. The slab was cut from the crystal at rev-vdW-DF2's lattice (a = 3.215, c = 7.867 Å), and is 6.8 Å thick, with its lowest 50% of atoms held and Mo and Si outermost. In rev-vdW-DF2 its surface energy is 8% above that of the lowest face that was tried, (112), at chemical potentials midway between those of the film's equilibria with its two neighbouring solids. In rev-vdW-DF2's tests of this slab with Cl, CO and an adatom, a finer k-mesh than the energies' moved an energy of adsorption by up to 0.005 eV (0.2%), a wider cell (where the site was the same) by 0.007 eV (0.3%), and more held layers by 0.04 eV (2.1%), where the percentages are of those energies' mean size. The film is taken to be this form of the crystal, though it may grow in another, or be amorphous.", "method": "Plane-wave PAW DFT. rev-vdW-DF2 made the structures and vibrations, from starts that learned potentials proposed, and r²SCAN+rVV10, optB88-vdW and RPBE are single points on those structures. optB88-vdW is close kin to rev-vdW-DF2, so their agreement shows little, and RPBE has no dispersion, so it binds large fragments too weakly. A star marks what is adsorbed. Each fragment is alone in its cell on a clean face, where a film that grows is crowded and rough. Energies are electronic, with no zero-point energy unless they say so. The slab is Mo28Si56, with its lowest 42 atoms held, in a cell of 1.25 nm² by 25 Å, with a dipole correction. Its k-mesh is 2×2 shifted for structures and 3×3 for energies, which are extrapolated from a Gaussian smearing of 0.2 eV. Each energy had a search for lower electronic states. rev-vdW-DF2's also tested for a magnet, and the other methods have spin only where it found one. Free molecules and solids were relaxed in rev-vdW-DF2 too, in cells and meshes of their own, and each method has one cutoff for them and the slab. Atoms count as bonded within 1.22 times the sum of their covalent radii plus 0.1 Å, and hollows of different stacking aren't told apart. Wavenumbers are with the slab held still, so by the reduced mass the stretch of a bond to one of its atoms is too low, by up to about half where that atom is much the lighter.", "search": "The learned potential PET-MAD relaxed 112 starts, which were made by docking it at random sites. It then tried 96 changes to the lowest. Another learned potential relaxed 144 more starts. DFT relaxed 5 of the proposed structures.", "known_errors": ["Against 9 binding energies of H, O and small molecules on Ru, Rh and Ir, derived from measurements, the mean absolute error was 0.33 eV (29% of the mean size) in rev-vdW-DF2, 0.49 (43%) in r²SCAN+rVV10, 0.33 (29%) in optB88-vdW and 0.29 (25%) in RPBE. In rev-vdW-DF2, all of them were too strong. RPBE's error is mostly that of NH₃ and two alkanes, which it binds too weakly or not at all. In rev-vdW-DF2, 7 differences between them of over 0.2 eV (0.61 on average) were 25% off, and 100% had the right sign. So rev-vdW-DF2 missed our pass mark (0.2 eV and 25%, with differences under 50% off and 85% right in sign). Trends between faces are barely tested. No measured case had a halogen, a precursor or a large ligand, or was on Mo or a compound.", "In all 26 whole reactions that were checked against tabulated enthalpies (of metal halides, carbonyls and RuO₄), all four methods put the way from the gaseous precursor to the film too far uphill, by a mean 1.6 to 1.9 eV a molecule (47% to 57% of the mean size). Their spread doesn't show this error, and how it's shared among the steps is unknown.", "A random 75 early fragments were searched again, about three times as hard and from another seed. In rev-vdW-DF2 that found a state over 0.1 eV lower (3% of a mean formation energy) in 6 of them, by at most 0.8 eV. The larger ones among them had had about 50 to 65 starts on PET-MAD, where later ones have 112."], "first_starts_that_became_something_else_on_PET-MAD": {"MoH(CpH)*": 1}, "formation_energy_eV": {"reaction": "Mo(solid) + 5 CH4(g) → MoH2(Cp)* + 6.5 H2(g)", "rev-vdW-DF2": 3.85, "r²SCAN+rVV10": 4.36, "optB88-vdW": 3.91, "RPBE": 5.51, "range": "1.66 eV, 38% of their mean size (0.51 eV without RPBE)", "signs": "agree"}, "in_rev-vdW-DF2": {"bonded": "Mo to 2 Mo and 2 Si; C to 1 Mo; H to 1 Mo (×2)", "bonds_to_the_slab_Å": {"Mo1–Si(s)": [2.4, 2.4], "Mo1–Mo(s)": [2.64, 3.16], "C2–Mo(s)": [2.65], "H12–Mo(s)": [1.91], "H13–Mo(s)": [1.89]}, "own_bonds_Å": {"Mo1–C2": 2.27, "Mo1–C4": 2.32, "C2–C4": 1.44, "Mo1–C6": 2.37, "C4–C6": 1.42, "Mo1–C8": 2.37, "C6–C8": 1.42, "Mo1–C10": 2.32, "C2–C10": 1.44, "C8–C10": 1.42, "Mo1–H12": 1.87, "Mo1–H13": 1.89}, "bader_charge_e": -0.45, "bader_charges_e": {"Mo1": 0.67, "C2": -0.23, "C4": -0.13, "C6": -0.12, "C8": -0.12, "C10": -0.12}, "work_function_eV": {"clean": 4.45, "with_it": 3.98}, "d_band_centre_of_the_bonded_atoms_when_clean_eV": -0.11, "largest_move_of_a_slab_atom_Å": 0.28, "wavenumbers_cm-1": "80 86 112 156 183 195 344 360 361 386 583 591 743 778 779 799 814 825 880 917 952 993 1004 1025 1047 1059 1092 1211 1304 1307 1346 1369 1394 1398 2771 3128 3134 3142 3148", "poses_and_their_eV_above_it_on_the_structures_mesh": [["Mo to 2 Mo and 2 Si; C to 1 Mo; H to 1 Mo (×2)", 0.0], ["Mo to 2 Mo and 2 Si; H to 1 Mo; H to 1 Si", 0.01], ["Mo to 2 Mo and 2 Si; H to 1 Mo (×2)", 0.2]], "structure_Å": "Mo1 0.00 0.00 1.86; C2 -2.02 -0.71 2.62; H3 -2.96 -1.03 2.11; C4 -1.03 -1.62 3.16; H5 -0.96 -2.68 2.95; C6 -0.21 -0.87 4.05; H7 0.65 -1.26 4.59; C8 -0.67 0.47 4.08; H9 -0.23 1.28 4.64; C10 -1.79 0.58 3.21; H11 -2.39 1.47 3.03; H12 1.16 1.45 1.70; H13 1.83 -0.38 1.58; Si(s) -0.87 1.41 0.12; Si(s) 0.10 -1.56 0.04; Mo(s) -2.43 -0.81 0.00; Mo(s) 1.78 0.73 0.05"}, "run_times": ["a search for a fragment's poses with the learned potential PET-MAD (97 atoms): 703 s on 16 vCPUs (AMD EPYC).", "relaxations with a learned potential, and not DFT (97 atoms): 32 s on one shared H100.", "rev-vdW-DF2 relaxation of a slab, 6 runs (84 to 97 atoms): 23 to 600 s each on 16 vCPUs (AMD EPYC, Intel Xeon).", "rev-vdW-DF2 single point on a slab, with a search for lower electronic states, 4 runs (84 to 97 atoms): 23 to 401 s each on 16 vCPUs (AMD EPYC, Intel Xeon).", "r²SCAN+rVV10 single point on a slab, with a search for lower electronic states, 2 runs (84 to 97 atoms): 89 to 244 s each on 16 vCPUs (AMD EPYC, Intel Xeon).", "optB88-vdW single point on a slab, with a search for lower electronic states, 2 runs (84 to 97 atoms): 34 to 114 s each on 16 vCPUs (AMD EPYC, Intel Xeon).", "RPBE single point on a slab, with a search for lower electronic states, 2 runs (84 to 97 atoms): 37 to 50 s each on 16 vCPUs (AMD EPYC).", "rev-vdW-DF2 force constants of an adsorbate by finite differences in the DFT code, 3 runs (97 atoms): 571 to 781 s each on 16 vCPUs (AMD EPYC, Intel Xeon)."]}